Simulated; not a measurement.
{"formula": "Ta6VW", "space_group": "Cmmm", "property": "magnetic ground state among collinear orders", "method": {"name": "r²SCAN", "program": "dft", "known_error": "On metals of V to Ni other than oxides and halides in our tests, it told rightly whether a magnet has a net moment or is an antiferromagnet in 82 of 96, made strong magnets' net moments 14% too large on average, and gave moments to 13 of 22 that have no magnetic order. Its competing phases and elements may have used any of our builds. Put on one zero, their energies agreed within 0.13 meV per atom in nine of ten, but about one magnetic run in fifty ended in another state."}, "notes": ["The moments are spins alone, and a site's is that within a sphere whose radius is about 0.4 of its atom's shortest bond.", "A label such as Ta1 counts that element's sites, in the structure's order.", "The values with spin–orbit coupling rest on a further run, with no atom moved and the spins started along c. All the others leave it out.", "Plain r²SCAN's moments in the antiferromagnetic metals that we tested were about right where the measured ones are large, but 1 to 2 μB too high where those are about 2 μB or less. Plain r²SCAN also gives moments, small or large, to many metals that have no magnetic order."], "caution": "Some of these results are doubtful; see the notes after them.", "values": {"magnetic_order": "antiferromagnetic", "kind_of_order_is_decided_in_this_method": true, "net_moment_μB_per_formula_unit": 0.0, "site_moments_μB": {"Ta1": [0.07, -0.07, 0.0], "Ta2": [0.05, -0.05], "Ta3": [0.12, -0.12], "V": [1.61, -1.61]}, "with_spin_orbit": {"sizes_of_spin_moments_μB": {"V": 1.57}}, "without_it_on_the_same_k_points": {"sizes_of_spin_moments_μB": {"V": 1.57}}, "list_of_orders": [{"order": "the ground state's order (spins opposed in none of the V–V pairs at 4.61 Å and half at 5.65 Å)", "energy_meV_per_magnetic_atom": -16.5}, {"order": "spins opposed in all of the V–V pairs at 4.61 Å and half at 5.65 Å", "energy_meV_per_magnetic_atom": -1.2}, {"order": "parallel spins", "energy_meV_per_magnetic_atom": 0}, {"order": "spins opposed in all of the V–V pairs at 4.61 Å and none at 5.65 Å", "energy_meV_per_magnetic_atom": 1.1}]}, "structure": {"cell": {"a": 6.517, "b": 9.237, "c": 4.601}, "sites": [["Ta", "4e", 0.25, 0.25, 0], ["Ta", "4h", 0.2531, 0, 0.5], ["Ta", "4j", 0, 0.2468, 0.5], ["V", "2a", 0, 0, 0], ["W", "2b", 0.5, 0, 0]], "relaxed_in": "r²SCAN", "starting_structure": "a calculated one from the Alexandria database"}, "ground_state": {"method": "r²SCAN", "program": "dft", "energy_above_hull_meV_per_atom": 58}, "notes_on_the_results": {"notes": ["By their coarse meshes of k-points, the list's energies can be several meV off.", "Spins are parallel out to 4.60 Å, and opposed in half of the V–V pairs at 5.65 Å and in all at 6.52 Å. The spins form alternating (110) layers, 5.3 Å apart.", "This is the lowest state found from seven collinear starts. The list's distances and energies, per V, are from rougher runs with fewer k-points, on the structure relaxed from parallel spins. With the two compared states relaxed and with the full k-points, this state lies 10.4 meV per V below parallel spins. The list leaves out further states, from +4.0 up."]}}